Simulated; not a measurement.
{"property": "formation energy and charge levels of a defect in a 2D semiconductor or insulator", "host": "monolayer SnSe₂ (1T)", "formula": "SnSe2", "defect": "Si on a site of Se", "symbol": "Si_Se", "series": ["Atoms on a site of Se, in monolayer SnSe₂, with what is put in changing", "Monolayers with Si on the site of an anion, with the host changing"], "method": "Plane-wave PAW DFT in our DFT code, on a free-standing monolayer that repeats only in its plane, with no symmetry and no vibrations. r²SCAN+rVV10 made 106 rough relaxations in a cell of 36 sites at one k-point, from different sites, remade bonds, random moves and net spins, and from the lowest neutral shapes among 120 relaxations in the learned potential PET-MAD and in another. r²SCAN+rVV10 relaxed the lowest few at each charge in the main cell of 108 sites at Γ, and HSE06, which has no dispersion here, relaxed the lowest few of those, and each charge's shape at the next. r²SCAN+rVV10 also tried HSE06's lowest. rev-vdW-DF2 relaxed only r²SCAN+rVV10's lowest, or failing that HSE06's. Each of these three functionals has its own lattice, which is held. Forces were brought under 0.025 eV/Å. The charges from −2 to +2 were tried. The screened hybrid is a single point on HSE06's structure. It is r²SCAN with a share of exact exchange that follows the sheet's calculated screening, from 10% at short range to 100% at long range. Spin–orbit coupling is only in the values that name it, which are single points with any moment along the normal. Each listed charge's lowest state in the main cell was tested by our DFT code's search for lower electronic states. A charged cell is corrected to a lone defect by our own form of the dielectric-slab correction (after Komsa and others, Phys. Rev. X 4, 031044), with r²SCAN+rVV10's static polarisabilities and the far atoms' potentials.", "lab_check_and_known_error": "This kind missed its lab check for levels, sites and ionisation energies, and passed it for the type of doping. The levels were measured by tunnelling in Mo and W dichalcogenides on substrates, while these sheets are free, and are themselves uncertain by 0.1 to 0.35 eV. With spin–orbit shifts added, HSE06's one-electron levels missed 21 measured depths by 0.30 eV on average (14% of the gap, against a mark of 10%), mostly by being shallower, and ordered 87% of clearly different pairs rightly. Its charge transition levels missed 12 by 0.29 eV (15%), the screened hybrid's by 0.27 (14%), and both ordered only 55% rightly. HSE06 had the measured type of doping in 24 of 26 cases, and the site, shape or spin in 10 of 14, some of them measured on thicker crystals, and two hosts' ionisation energies missed by 3% on average. Before doubtful measurements were set aside those were 25 of 29, 10 of 15 and, for three hosts, 6%. No formation energy was checked against a measurement. In r²SCAN+rVV10, and mostly in Mo and W dichalcogenides, a cell about twice as large moved formation energies and levels by 0.02 eV on average (under 1% of the mean energy or gap), though a shallow carrier's can move by 0.2. In that functional VASP repeated 49 formation energies to 0.02 eV on average (0.7% of their mean size), and 99 levels to under 0.01 eV (0.3% of the gap). In 59 cases from across this kind, a search with three times the starts found an HSE06 state that was over 0.1 eV lower (4% of a typical gap) at 10 of 195 charges, by up to 0.85 eV, though at none in a Mo or W dichalcogenide.", "definitions": "A defect counts as named while its guests stay near their sites and no other atom leaves its own by most of a bond. Other defects of the same atoms, such as swaps, weren't searched in full. Charge transition levels are thermodynamic, between the lowest shapes and spins found at each charge, and include the weakly screened energy of charging a sheet in vacuum. Of the band gaps, only the screened hybrid's and G₀W₀'s have that energy too, so a level just beyond another method's edge (a negative depth) can be inside a free sheet's gap. The screened hybrid's depths can be a few tenths of an eV too large, as its gap is mostly wider than G₀W₀'s and lacks spin–orbit coupling. A substrate or a dielectric would narrow the gap, and make donors and acceptors shallower. A carrier spreads over the cell if its mean weight on the outer half of the atoms is over 60% of that on all. A charge that is only such a carrier isn't counted, and a method that doesn't hold a charge has no value for its levels. A defect that is positive at mid-gap acts as a donor, and one that is negative as an acceptor, while a neutral one may still be a deep trap. There two charges are given where a level lies within 0.1 eV, and a neutral defect's spread carrier counts as given up. The screening length is 2π times the in-plane polarisability. One-electron levels are Kohn–Sham eigenvalues above that method's valence band, aligned by the far atoms with no charge correction. They're among the ten bands on either side of the last filled one, less those that spread over the cell. Without spin or spin–orbit coupling each holds two electrons. HSE06's solid reservoirs have r²SCAN+rVV10's cells, which are scaled to its own minimum unless they hold layers, chains or molecules. In a limit that is rich in one of the host's elements, the monolayer sets the other's, and no further compound is considered. A method in which the monolayer is unstable against its elements has no such limits. Heights count from the bent sheet, and nearest atoms are in Å from the defect's middle, with z along the normal. Moments are Hirshfeld's. A small v is a vacancy.", "notes": ["In HSE06 neutral Si_Se is metastable, since the same atoms are lower as another defect, which is described at the end. No barrier between them was calculated, and no other neutral value is of that form.", "Si_Se(+2) bends or strains the whole cell, so its energy depends on the cell's size.", "Si_Se(+1) bends or strains the whole cell, so its energy depends on the cell's size.", "At the charge 0 the atoms ended as another defect than HSE06's, or didn't settle, in r²SCAN+rVV10, rev-vdW-DF2 and r²SCAN+rVV10 with spin–orbit coupling, so those values are left out.", "In the screened hybrid the charge -1 is stable over less than 0.15 eV, which is within the method's error."], "host_values": {"lattice_constants_Å": {"HSE06": [3.823], "r²SCAN+rVV10": [3.815], "rev-vdW-DF2": [3.848]}, "bonds_in_HSE06_Å": {"Sn–Se": [2.7]}, "band_gap_eV": {"HSE06": 1.52, "screened hybrid": 2.36, "r²SCAN+rVV10": 1.1, "rev-vdW-DF2": 0.71, "r²SCAN+rVV10 with spin–orbit coupling": 1.08, "G₀W₀ from r²SCAN, on HSE06's structure": 2.19}, "valence_band_from_the_vacuum_eV": {"HSE06": -6.58, "screened hybrid": -7.05, "r²SCAN+rVV10": -6.34, "rev-vdW-DF2": -6.17, "r²SCAN+rVV10 with spin–orbit coupling": -6.29}, "static_screening_length_in_r²SCAN+rVV10_Å": 57.8, "carriers_trapped_by_the_perfect_sheet": {"about": "In the same cells and methods, the sheet with no defect was searched for a pair of holes or of electrons that traps itself, from joined atoms and broken bonds, and in HSE06 for a single carrier, from a few distortions. A positive depth means that they are lower trapped than in the band, and a negative one that the state is metastable. No barrier to trapping was calculated, and none of this was checked against a measurement.", "states": [{"carriers": "two holes", "structure_in_HSE06": "Of the host's atoms, these have drawn together: Se–Se from 3.82 to 2.39 Å. Of the host's atoms, these have drawn apart: Se–Sn from 2.70 to 3.85 Å (×2). The sheet bends by 0.2 Å across the cell.", "transition": "(+2/0)", "above_the_valence_band_eV": {"HSE06": -0.08, "screened hybrid": 0.24, "r²SCAN+rVV10": -0.44}}]}, "formation_energy_eV_per_formula_unit": {"HSE06": -1.22, "r²SCAN+rVV10": -1.11, "rev-vdW-DF2": -0.81}}, "formation_energy_when_neutral_eV": {"caution": "Some of these results are doubtful; see the notes after them.", "from diamond-structure Si and solid Se (P3_121)": {"HSE06": 2.43}, "on the two limits": "They are lower bounds, since a guest's own compounds with the host's elements may form first, which can raise them by several eV.", "Sn-rich, with Si from diamond-structure Si": {"HSE06": 1.83}, "Se-rich, with Si from diamond-structure Si": {"HSE06": 2.43}, "notes_on_the_results": {"caution": ["At the charge 0 the same atoms were 0.5 eV lower as another defect, in HSE06, which isn't counted."]}}, "charge_with_the_Fermi_level_at_mid_gap": {"HSE06": "+1", "screened hybrid": "+1 or 0"}, "charges_stable_within_the_gap": {"HSE06": [2, 1, 0], "screened hybrid": [2, 1, 0, -1]}, "charge_transition_levels": [{"transition": "(+2/+1)", "caution": "Some of these results are doubtful; see the notes after them.", "from_the_vacuum_eV": {"HSE06": -5.96, "screened hybrid": -6.05, "r²SCAN+rVV10": -6.11, "rev-vdW-DF2": -6.31, "r²SCAN+rVV10 with spin–orbit coupling": -6.09}, "above_the_valence_band_eV": {"HSE06": 0.62, "screened hybrid": 0.99, "r²SCAN+rVV10": 0.23, "rev-vdW-DF2": -0.14, "r²SCAN+rVV10 with spin–orbit coupling": 0.2}, "below_the_conduction_band_eV": {"HSE06": 0.9, "screened hybrid": 1.37, "r²SCAN+rVV10": 0.87, "rev-vdW-DF2": 0.85, "r²SCAN+rVV10 with spin–orbit coupling": 0.88}, "notes_on_the_results": {"caution": ["In rev-vdW-DF2 a carrier spreads over the cell, unlike in HSE06. At the charge +2 the same atoms were 0.6 eV lower as another defect, in r²SCAN+rVV10's rough search, which isn't counted. At the charge +1 the same atoms were 0.7 eV lower as another defect, in HSE06, which isn't counted."]}}, {"transition": "(+1/0)", "caution": "Some of these results are doubtful; see the notes after them.", "from_the_vacuum_eV": {"HSE06": -5.71, "screened hybrid": -5.88}, "above_the_valence_band_eV": {"HSE06": 0.87, "screened hybrid": 1.17}, "below_the_conduction_band_eV": {"HSE06": 0.65, "screened hybrid": 1.19}, "notes_on_the_results": {"caution": ["At the charge +1 the same atoms were 0.7 eV lower as another defect, in HSE06, which isn't counted. At the charge 0 the same atoms were 0.5 eV lower as another defect, in HSE06, which isn't counted."]}}, {"transition": "(0/-1)", "caution": "Some of these results are doubtful; see the notes after them.", "from_the_vacuum_eV": {"HSE06": -4.53, "screened hybrid": -4.74}, "above_the_valence_band_eV": {"HSE06": 2.05, "screened hybrid": 2.3}, "below_the_conduction_band_eV": {"HSE06": -0.53, "screened hybrid": 0.06}, "notes_on_the_results": {"caution": ["At the charge -1 the carrier is lower when spread over the cell in HSE06, where a higher state that holds it is counted. At the charge 0 the same atoms were 0.5 eV lower as another defect, in HSE06, which isn't counted. In HSE06 the charge -1 is never the lowest (negative U)."]}}, {"transition": "(-1/-2)", "caution": "Some of these results are doubtful; see the notes after them.", "from_the_vacuum_eV": {"HSE06": -4.54, "screened hybrid": -4.53, "r²SCAN+rVV10": -4.53, "rev-vdW-DF2": -4.79, "r²SCAN+rVV10 with spin–orbit coupling": -4.52}, "above_the_valence_band_eV": {"HSE06": 2.04, "screened hybrid": 2.52, "r²SCAN+rVV10": 1.8, "rev-vdW-DF2": 1.38, "r²SCAN+rVV10 with spin–orbit coupling": 1.77}, "below_the_conduction_band_eV": {"HSE06": -0.52, "screened hybrid": -0.16, "r²SCAN+rVV10": -0.7, "rev-vdW-DF2": -0.67, "r²SCAN+rVV10 with spin–orbit coupling": -0.7}, "notes_on_the_results": {"caution": ["At the charge -1 the carrier is lower when spread over the cell in HSE06, where a higher state that holds it is counted. In HSE06 the charge -1 is never the lowest (negative U)."]}}, {"transition": "(0/-2)", "caution": "Some of these results are doubtful; see the notes after them.", "from_the_vacuum_eV": {"HSE06": -4.53, "screened hybrid": -4.63}, "above_the_valence_band_eV": {"HSE06": 2.04, "screened hybrid": 2.41}, "below_the_conduction_band_eV": {"HSE06": -0.52, "screened hybrid": -0.05}, "notes_on_the_results": {"caution": ["At the charge 0 the same atoms were 0.5 eV lower as another defect, in HSE06, which isn't counted."]}}], "agreement_of_the_methods": "HSE06 and screened hybrid agree on its charge at mid-gap, though a level lies close to there. From the vacuum, the 4 functionals' (+2/+1) levels span 0.35 eV, or 23% of HSE06's gap. From the vacuum, the 2 functionals' (+1/0) levels span 0.17 eV, or 11% of HSE06's gap. From the vacuum, the 2 functionals' (0/-1) levels span 0.21 eV, or 14% of HSE06's gap. From the vacuum, the 4 functionals' (-1/-2) levels span 0.26 eV, or 17% of HSE06's gap. From the vacuum, the 2 functionals' (0/-2) levels span 0.10 eV, or 7% of HSE06's gap.", "states": [{"charge": 2, "method": "HSE06", "net_spin_μB": 0, "structure": "One Sn lies 1.44 Å along the normal and 0.66 Å sideways from a site of Sn, with 4 Se at 2.51 (×3) and 2.62 Å. One Se lies 0.15 Å outwards and 1.08 Å sideways from a site of Se, with 1 Si at 2.33 Å and 1 Sn at 2.59 Å. From it, that site's other neighbours are 1 Sn at 4.10 Å. One Si lies 1.11 Å inwards and 0.81 Å sideways from a site of Se, with 2 Se at 2.33 Å and 2 Sn at 2.56 and 2.94 Å. Of the host's atoms, these have drawn apart: Se–Sn from 2.70 to 3.50 Å and Se–Sn from 2.70 to 3.77 Å. The sheet bends by 0.8 Å across the cell.", "Bader_charges_e": ["Sn +1.29", "Se -0.81", "Si +0.92"], "one_electron_levels_in_the_gap_eV": {"HSE06": ["0.10: filled, 83% on Se, 11% on Sn, 6% on Si"], "r²SCAN+rVV10 with spin–orbit coupling": ["0.08 (×2): filled"]}, "charge_correction_eV": 2.23, "nearest_atoms": ["Sn -0.85 -1.03 -1.82", "Se 1.17 -0.79 1.65", "Si 0.28 0.96 0.39", "Se -1.94 -1.63 0.48", "Se 1.12 0.52 -1.74", "Sn 3.63 -0.51 0.88", "Se -0.34 -3.38 -2.53", "Se -2.66 0.58 -2.50", "Sn 1.87 2.95 0.68", "Sn -2.07 2.59 -0.28", "Sn 1.68 -4.28 -0.43", "Se 3.38 -2.56 -1.18", "Se -0.07 3.86 -1.49", "Sn -2.30 -4.08 -0.73", "Sn -4.24 -0.68 -0.66", "Se -2.18 4.66 1.50", "Se -0.34 -4.88 1.03", "Se 3.79 1.80 2.23", "Se -4.00 1.35 1.11", "Se 3.35 -5.16 1.49", "Se 5.46 -1.89 2.04", "Se -4.30 -2.97 -2.14", "Se 1.62 5.13 1.94"]}, {"charge": 1, "method": "HSE06", "net_spin_μB": 1, "structure": "One Sn lies 1.45 Å along the normal and 0.72 Å sideways from a site of Sn, with 4 Se at 2.49, 2.52 (×2) and 2.61 Å. From it, that site's other neighbours are 1 Se at 4.00 Å. One Si lies 1.12 Å inwards and 0.85 Å sideways from a site of Se, with 2 Se at 2.33 Å and 2 Sn at 2.57 and 2.94 Å. Those two sites are 2.71 Å apart. Of the host's atoms, these have drawn apart: Se–Sn from 2.70 to 3.49 Å, Se–Sn from 2.70 to 3.70 Å and Se–Sn from 2.70 to 3.75 Å. The sheet bends by 0.7 Å across the cell.", "largest_moments_μB": ["Sn 0.20", "Se 0.19", "Se 0.18", "Se 0.05"], "Bader_charges_e": ["Sn +1.29", "Si +0.91"], "one_electron_levels_in_the_gap_eV": {"HSE06": ["0.11: up, filled, 82% on Se, 12% on Sn, 7% on Si", "0.96: up, filled, 67% on Se, 32% on Sn", "0.12: down, filled, 82% on Se, 12% on Sn, 7% on Si"], "r²SCAN+rVV10 with spin–orbit coupling": ["0.10 (×2): filled", "0.87: filled"]}, "charge_correction_eV": 0.58, "nearest_atoms": ["Sn -0.60 -1.24 -1.84", "Si 0.58 0.73 0.33", "Se -1.64 -1.80 0.49", "Se 1.52 -1.02 1.55", "Se 1.40 0.30 -1.81", "Se -0.13 -3.57 -2.57", "Se -2.39 0.40 -2.49", "Sn 2.18 2.72 0.58", "Sn -1.77 2.38 -0.32", "Se 0.22 3.66 -1.54", "Sn -2.00 -4.29 -0.68", "Sn -3.95 -0.88 -0.63", "Se -1.87 4.47 1.47", "Sn 3.96 -0.76 0.64", "Se -3.70 1.17 1.12", "Se -3.99 -3.16 -2.10", "Sn 1.91 -4.27 -0.29", "Se 4.10 1.54 2.08", "Se 1.93 4.90 1.87"], "next_states_found": [{"higher_by_eV": {"HSE06": 0.12}, "net_spin_μB": 1, "structure": "One Si lies 1.23 Å from the sheet's middle plane, in a hollow, with 2 Se at 2.38 and 2.47 Å and 1 Sn at 2.58 Å. A site of Se is empty, and around it Sn–Sn is 3.76, 4.14 and 4.77 Å, against 3.82 Å in the perfect sheet. Of the host's atoms, these have drawn apart: Se–Sn from 2.70 to 3.39 Å and Se–Sn from 2.70 to 3.57 Å. The sheet bends by 0.4 Å across the cell."}]}, {"charge": 0, "method": "HSE06", "net_spin_μB": 0, "structure": "One Si lies 1.79 Å inwards and 0.35 Å sideways from a site of Se, with 1 Se at 2.30 Å and 3 Sn at 2.56 (×2) and 2.62 Å. Of the host's atoms, these have drawn apart: Se–Sn from 2.70 to 3.33 Å, Se–Sn from 2.70 to 3.34 Å, Se–Sn from 2.70 to 3.41 Å and Se–Sn from 2.70 to 3.42 Å. The sheet bends by 0.4 Å across the cell.", "Bader_charges_e": ["Si +0.61"], "one_electron_levels_in_the_gap_eV": {"HSE06": ["0.23: filled, 81% on Se, 15% on Sn, 5% on Si", "0.58: filled, 63% on Se, 22% on Sn, 15% on Si"]}, "nearest_atoms": ["Si -0.15 -0.09 -0.20", "Se -1.74 -1.00 -1.59", "Sn 0.25 -2.48 0.65", "Sn -2.02 1.46 0.63", "Sn 2.08 1.21 -0.61", "Se 2.18 -1.20 -1.86", "Se 0.05 2.50 -1.87", "Se 3.83 0.13 1.24", "Se 2.02 3.27 1.24", "Sn -3.58 -2.06 0.14", "Se -3.85 0.06 1.88", "Se -1.88 -3.35 1.89", "Se -1.73 3.74 1.77", "Se 2.37 -3.36 1.78"], "next_states_found": [{"higher_by_eV": {"HSE06": 0.05}, "net_spin_μB": 0, "structure": "One Sn lies 1.51 Å along the normal and 0.77 Å sideways from a site of Sn, with 4 Se at 2.47, 2.52 (×2) and 2.61 Å. From it, that site's other neighbours are 1 Se at 4.08 Å. One Si lies 1.14 Å inwards and 0.88 Å sideways from a site of Se, with 2 Se at 2.31 and 2.33 Å and 2 Sn at 2.57 and 2.94 Å. Those two sites are 2.71 Å apart. Of the host's atoms, these have drawn apart: Se–Sn from 2.70 to 3.29 Å, Se–Sn from 2.70 to 3.48 Å, Se–Sn from 2.70 to 3.59 Å and Se–Sn from 2.70 to 3.64 Å. The sheet bends by 0.7 Å across the cell."}, {"higher_by_eV": {"HSE06": 0.06}, "net_spin_μB": 0, "structure": "One Si lies 1.17 Å from the sheet's middle plane, in a hollow, with 2 Se at 2.39 and 2.48 Å and 1 Sn at 2.58 Å. A site of Se is empty, and around it Sn–Sn is 3.59, 4.00 and 4.80 Å, against 3.82 Å in the perfect sheet. Of the host's atoms, these have drawn apart: Se–Sn from 2.70 to 3.20 Å, Se–Sn from 2.70 to 3.44 Å and Se–Sn from 2.70 to 3.66 Å. The sheet bends by 0.3 Å across the cell."}]}, {"charge": -1, "method": "HSE06", "net_spin_μB": 1, "structure": "One Si lies 0.20 Å inwards from a site of Se, with 3 Sn at 2.61 Å.", "largest_moments_μB": ["Si 0.57", "Se 0.10", "Se 0.10", "Se 0.10"], "Bader_charges_e": ["Si +0.01"], "one_electron_levels_in_the_gap_eV": {"HSE06": ["0.40 (×3): up, filled, 62% on Se, 24% on Si, 13% on Sn", "0.52 (×2): down, filled, 69% on Se, 16% on Si, 15% on Sn"], "r²SCAN+rVV10 with spin–orbit coupling": ["0.08: filled", "0.31: filled", "0.36: filled", "0.39: filled", "0.43: filled", "0.46: filled"]}, "charge_correction_eV": 0.54, "nearest_atoms": ["Si 0.00 0.00 1.37", "Sn 0.00 -2.22 -0.01", "Sn 1.92 1.11 -0.01", "Sn -1.93 1.11 0.00", "Se -2.00 -1.15 -1.61", "Se 2.00 -1.15 -1.62", "Se 0.00 2.31 -1.61", "Se -1.98 -3.36 1.60", "Se 1.98 -3.36 1.60", "Se 1.92 3.40 1.60", "Se -1.93 3.40 1.60", "Se 3.90 -0.03 1.60", "Se -3.90 -0.03 1.60"]}, {"charge": -2, "method": "HSE06", "net_spin_μB": 0, "structure": "One Si lies 0.05 Å outwards from a site of Se, with 3 Sn at 2.67 Å.", "Bader_charges_e": ["Si +0.07"], "one_electron_levels_in_the_gap_eV": {"HSE06": ["0.05: filled, 91% on Se, 8% on Sn", "0.12 (×2): filled, 92% on Se, 8% on Sn", "0.61 (×3): filled, 62% on Se, 22% on Si, 16% on Sn"], "r²SCAN+rVV10 with spin–orbit coupling": ["0.03 (×2): filled", "0.08 (×2): filled", "0.14 (×2): filled", "0.53 (×2): filled", "0.57 (×2): filled", "0.60 (×2): filled"]}, "charge_correction_eV": 2.23, "nearest_atoms": ["Si 0.00 0.00 1.57", "Sn 0.00 -2.08 -0.10", "Sn -1.81 1.04 -0.10", "Sn 1.80 1.04 -0.10", "Se 1.99 -3.33 1.59", "Se 3.88 -0.06 1.59", "Se -2.00 -3.33 1.59", "Se -3.89 -0.06 1.59", "Se -1.89 3.40 1.58", "Se 1.88 3.40 1.57", "Se 2.04 -1.18 -1.75", "Se -2.05 -1.18 -1.75", "Se 0.00 2.36 -1.76"]}], "lowest_neutral_shapes_of_the_search": [{"method": "r²SCAN+rVV10, roughly, in the small cell", "above_the_lowest_eV": 0.0, "net_spin_μB": 0, "structure": "One Si lies 1.84 Å inwards and 0.33 Å sideways from a site of Se, with 1 Se at 2.31 Å and 3 Sn at 2.56 (×2) and 2.60 Å. Of the host's atoms, these have drawn apart: Se–Sn from 2.71 to 3.31 Å, Se–Sn from 2.71 to 3.35 Å, Se–Sn from 2.71 to 3.47 Å and Se–Sn from 2.71 to 3.50 Å. The sheet bends by 0.2 Å across the cell."}, {"method": "r²SCAN+rVV10, roughly, in the small cell", "above_the_lowest_eV": 0.26, "net_spin_μB": 0, "structure": "One Si lies 0.90 Å from the sheet's middle plane, in a hollow, with 2 Se at 2.37 and 2.51 Å and 1 Sn at 2.49 Å. A site of Se is empty, and around it Sn–Sn is 3.66, 4.04 and 4.73 Å, against 3.82 Å in the perfect sheet. Of the host's atoms, these have drawn apart: Se–Sn from 2.71 to 3.49 Å."}, {"method": "r²SCAN+rVV10, roughly, in the small cell", "above_the_lowest_eV": 0.32, "net_spin_μB": 0, "structure": "One Si lies 1.14 Å from the sheet's middle plane, in a hollow, with 2 Se at 2.41 and 2.48 Å and 1 Sn at 2.55 Å. A site of Se is empty, and around it Sn–Sn is 3.56, 3.91 and 4.76 Å, against 3.82 Å in the perfect sheet. Of the host's atoms, these have drawn apart: Se–Sn from 2.71 to 3.41 Å and Se–Sn from 2.71 to 3.60 Å. The sheet bends by 0.3 Å across the cell."}, {"method": "r²SCAN+rVV10, roughly, in the small cell", "above_the_lowest_eV": 0.32, "net_spin_μB": 0, "structure": "One Sn lies 1.49 Å along the normal and 0.76 Å sideways from a site of Sn, with 4 Se at 2.48, 2.52, 2.54 and 2.63 Å. From it, that site's other neighbours are 1 Se at 4.05 Å. One Si lies 1.05 Å inwards and 0.90 Å sideways from a site of Se, with 2 Se at 2.33 and 2.35 Å and 2 Sn at 2.57 and 2.98 Å. Those two sites are 2.71 Å apart. Of the host's atoms, these have drawn apart: Se–Sn from 2.71 to 3.17 Å, Se–Sn from 2.71 to 3.40 Å, Se–Sn from 2.71 to 3.41 Å and Se–Sn from 2.71 to 3.43 Å. The sheet bends by 0.3 Å across the cell."}], "the_same_neutral_atoms_as_another_defect": {"lower_by_eV": {"HSE06": 0.49}, "method": "HSE06", "net_spin_μB": 0, "structure": "One Si lies 0.25 Å beyond the sheet's outer plane of atoms, in line with a site of Sn along the normal, with 2 Se at 2.42 Å and 1 Sn at 2.58 Å. A site of Se is empty, and around it Sn–Sn is 3.77, 4.06 and 4.08 Å, against 3.82 Å in the perfect sheet. Of the host's atoms, these have drawn apart: Se–Sn from 2.70 to 3.43 Å and Se–Sn from 2.70 to 3.49 Å. The sheet bends by 0.3 Å across the cell."}, "run_times": ["r²SCAN+rVV10 single point in our DFT code (36 atoms): 18 s on 4 vCPUs (AMD EPYC).", "r²SCAN+rVV10 rough relaxations of the search, up to eight in turn, in our DFT code, 19 runs (36 atoms): 28 to 986 s each on 4 vCPUs (AMD EPYC 9755).", "relaxations with a learned potential, and not DFT (36 atoms): 9 s on one shared H100.", "relaxations with the learned potential PET-MAD, and not DFT (36 atoms): 133 s on 16 vCPUs (AMD EPYC).", "r²SCAN+rVV10 single point in our DFT code, 7 runs (108 atoms): 45 to 186 s each on 16 vCPUs (AMD EPYC, AMD EPYC 9755).", "r²SCAN+rVV10 relaxation in our DFT code, 16 runs (108 atoms): 196 to 749 s each on 16 vCPUs (AMD EPYC 9755, Intel Xeon 6975P-C).", "HSE06 single point in our DFT code (108 atoms): 14 s on one H200.", "HSE06 relaxation in our DFT code, 20 runs (108 atoms): 14 to 50 s each on one H100.", "r²SCAN+rVV10 search for a lower electronic state in our DFT code, 7 runs (108 atoms): 251 to 415 s each on 16 vCPUs (AMD EPYC 9755, Intel Xeon 6975P-C).", "HSE06 search for a lower electronic state in our DFT code, 7 runs (108 atoms): 34 to 47 s each on one H100.", "screened hybrid single point in our DFT code (108 atoms): 36 s on one H200.", "screened hybrid single point with a search for a lower electronic state in our DFT code, 5 runs (108 atoms): 50 to 109 s each on one H100.", "rev-vdW-DF2 single point in our DFT code (108 atoms): 47 s on 16 vCPUs (AMD EPYC).", "rev-vdW-DF2 relaxation with a search for a lower electronic state in our DFT code, 5 runs (108 atoms): 184 to 485 s each on 16 vCPUs (AMD EPYC 9755, Intel Xeon 6975P-C).", "r²SCAN+rVV10 spin–orbit single point in our DFT code (108 atoms): 14 s on one H200.", "r²SCAN+rVV10 spin–orbit single point with a search for a lower electronic state in our DFT code, 5 runs (108 atoms): 14 to 38 s each on one H100."]}